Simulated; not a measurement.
{"formula": "SrCa10Mg2", "space_group": "Fmmm", "property": "electric field gradients and quadrupole couplings", "method": {"name": "r²SCAN", "program": "dft", "known_error": "In our tests on 74 crystals, none a known magnet or with a U, 83 quadrupole couplings lay typically 10% from the measured ones, but small ones can be far off, and in four salts with nearly degenerate d orbitals Fe's Mössbauer splittings were mostly 1.6 to 3 times too large."}, "notes": ["The gradients are for atoms at rest. Vzz is the tensor's principal value of largest size. A coupling is the size of eQVzz/h, for the isotope's tabulated quadrupole moment Q (Stone, IAEA, INDC(NDS)-0833, 2021). A site's number counts its element's sites in the structure's order.", "The gradients are those of the magnetic state, whose order, uneven filling of the orbitals or slight distortion can give a site a gradient or an asymmetry that the structure's symmetry forbids. Where it makes a site's atoms differ, the largest is given. An NQR line leaves out the hyperfine field of that order, which would split it."], "caution": "Some of these results are doubtful; see the notes after them.", "values": {"sites": {"Sr": {"Vzz_1e21_V_per_m2": 1.95, "asymmetry": 0.89, "isotope": "87Sr", "quadrupole_coupling_size_MHz": 14.4, "highest_NQR_line_MHz": 2.24}, "Ca1": {"Vzz_1e21_V_per_m2": 0.8, "asymmetry": 0.22, "isotope": "43Ca", "quadrupole_coupling_size_MHz": 0.787, "highest_NQR_line_MHz": 0.168}, "Ca2": {"Vzz_1e21_V_per_m2": -1.35, "asymmetry": 0.37, "isotope": "43Ca", "quadrupole_coupling_size_MHz": 1.33, "highest_NQR_line_MHz": 0.28}, "Ca3": {"Vzz_1e21_V_per_m2": 1.51, "asymmetry": 0.08, "isotope": "43Ca", "quadrupole_coupling_size_MHz": 1.49, "highest_NQR_line_MHz": 0.318}, "Mg": {"Vzz_1e21_V_per_m2": 0.73, "asymmetry": 0.2, "Vzz_axis": "at 48° to its shortest bond (to Mg)", "isotope": "25Mg", "quadrupole_coupling_size_MHz": 3.52, "highest_NQR_line_MHz": 1.05}}}, "structure": {"cell": {"a": 7.002, "b": 17.487, "c": 17.745}, "sites": [["Sr", "4a", 0, 0, 0], ["Ca", "8e", 0.25, 0.25, 0], ["Ca", "16m", 0, 0.1026, 0.3877], ["Ca", "16m", 0, 0.168, 0.1817], ["Mg", "8d", 0.25, 0, 0.25]], "relaxed_in": "r²SCAN", "starting_structure": "a calculated one from the Alexandria database"}, "ground_state": {"method": "r²SCAN", "program": "dft", "energy_above_hull_meV_per_atom": 75, "magnetic_order": "ferromagnetic", "kind_of_order_is_decided_in_this_method": false}, "notes_on_the_results": {"notes": ["At Sr, Ca1, Ca2 and Ca3, a coarser mesh of k-points may change the gradient by up to a quarter, or by 0.04 × 10²¹ V/m² where it is small.", "Where the asymmetry is near 1, Vzz's sign and axis say little.", "The remaining notes are on the crystal's structure and ground state.", "The magnetic order is undecided, since no order with opposed spins was tried. DFT often gives a metal weak moments that the real one lacks, so this one's may not be real."]}, "run_times": {"this_property": ["r²SCAN single point with electric field gradients, 2 runs (13 atoms, spin-polarised): 59 s (160 k-points) and 2.8 min (375 k-points) on 16 vCPUs (Intel Xeon)."]}}